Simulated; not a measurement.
{"formula": "YCoSn", "space_group": "C2/m", "property": "relaxed structure and formation energy", "method": {"name": "r²SCAN", "program": "dft", "known_error": "On magnetic metals in our tests, it missed measured formation enthalpies by 0.08 eV per atom and volumes by 2% on average. Its competing phases and elements may have used any of our builds. Put on one zero, their energies agreed within 0.13 meV per atom in nine of ten, but about one magnetic run in fifty ended in another state."}, "notes": ["A learned potential took the relaxation's first steps, and DFT finished it. No distortion of lower symmetry was looked for, except any that an order of spins or orbitals brings, so the crystal may be unstable against one.", "The values with spin–orbit coupling rest on a further run, with no atom moved and the spins started along c. All the others leave it out.", "The hull is built from a list of measured and predicted phases of these elements, in the same method. Most of those were relaxed by a learned potential and then loosely by DFT, which in a few left the potential's cell as it was.", "In our tests the cohesive energies of 22 transition metals missed by 0.4 eV per atom on average, and a compound carries its elements' errors in proportion.", "The states at the Fermi level are averaged over about 0.1 eV.", "The formation energy is relative to hcp Y (ferromagnetic in r²SCAN, unlike the real metal; the moments lower that metal by about 40 meV per Y atom), ferromagnetic fcc Co (lower in r²SCAN than its usual form) and grey Sn.", "r²SCAN puts the magnetic metals Cr, Fe and Co too low in energy beside many of their compounds, so one that has been made can seem unstable, most of all where that element is among its competing phases. In our tests, the formation energies of CoSb, Co₂P, Zr₂Co, HfCo₂, FeGe, FeSi and Cr₃Si lay about 0.1 to 0.2 eV per atom above measured ones, but those of Pt's alloys with Cr or Fe (CrPt₃, FePt, FePt₃ and Fe₃Pt) lay about as far below. r²SCAN puts grey tin, the reference for Sn, about 0.1 eV per atom too far below white tin, the metal (against the real difference in Mehl et al., arXiv:2010.07168). So a metal's formation energy can be about 0.1 eV too high for each Sn atom, as our fit to measured intermetallics also finds, with a wide scatter. That changes its energy above the hull only where elemental Sn is a competing phase."], "caution": "Some of these results are doubtful; see the notes after them.", "values": {"formation_energy_eV_per_atom": -0.378, "energy_above_hull_meV_per_atom": 191, "cohesive_energy_eV_per_atom": 4.41, "band_gap_eV": 0.0, "states_at_fermi_level_per_eV_per_atom": 0.54, "unenhanced_sommerfeld_coefficient_mJ_per_K2_per_mol_of_atoms": 1.28, "density_g_per_cm3": 7.09, "volume_Å3_per_atom": 20.8, "magnetic_order": "antiferromagnetic", "kind_of_order_is_decided_in_this_method": true, "net_moment_μB_per_formula_unit": 0.0, "formation_energy_with_spin_orbit_eV_per_atom": -0.379, "band_gap_with_spin_orbit_eV": 0.0, "states_at_fermi_level_with_spin_orbit_per_eV_per_atom": 0.54, "dimensions_of_bonding": 3, "is_polar": false, "nearest_neighbours_Å": {"Co–Sn": 2.51, "Y–Co": 2.66}, "neighbours": {"Y": "4 Co (1 at 2.66, 1 at 2.75 and 2 at 3.09 Å, the nearest two 142° apart) and 7 Sn (1 at 3.30, 2 at 3.34 and 4 at 3.37 Å)", "Co": "3 Sn (2 at 2.51 and 1 at 2.59 Å), 4 Y (1 at 2.66, 1 at 2.75 and 2 at 3.09 Å) and 2 Co at 2.71 Å", "Sn": "3 Co (2 at 2.51 and 1 at 2.59 Å), 1 Sn at 3.27 Å and 7 Y (1 at 3.30, 2 at 3.34 and 4 at 3.37 Å)"}, "shortest_distances_of_other_pairs_Å": {"Y–Y": 3.75}, "lowest_mixture_of_other_formulas": [{"formula": "YSn", "space_group": "Cmcm", "share_of_atoms": 0.667, "formation_energy_eV_per_atom": -0.853, "structure_is_by_analogy": true}, {"formula": "Co", "share_of_atoms": 0.333}], "energy_above_that_mixture_meV_per_atom": 191}, "structure": {"cell": {"a": 11.447, "b": 4.343, "c": 5.106, "beta": 100.51}, "sites": [["Y", "4i", 0.1291, 0, 0.3138], ["Co", "4i", 0.2076, 0, 0.855], ["Sn", "4i", 0.4035, 0, 0.2004]], "relaxed_in": "r²SCAN", "before_relaxation": {"source": "a calculated one from the Alexandria database", "space_group": "C2/m", "cell": {"a": 11.464, "b": 4.369, "c": 5.111, "beta": 100.94}, "sites": [["Y", "4i", 0.1296, 0, 0.3143], ["Co", "4i", 0.2071, 0, 0.8555], ["Sn", "4i", 0.4063, 0, 0.2018]]}}, "notes_on_the_results": {"notes": ["Another structure of this formula, one from the Materials Project in space group Pnma, lies 125 meV per atom below the crystal. That structure has a formation energy of −0.503 eV per atom and 21.1 Å³ per atom, and is listed with 12 atoms in its primitive cell. On its own mesh of k-points, that structure's gap is zero in r²SCAN. The Materials Project or the COD lists a sample in that space group.", "DFT often gives a metal weak moments that the real one lacks, so this one's may not be real."]}, "run_times": {"relaxation_and_ground_state": ["The learned potential PET-OMat, first guess at the structure, which DFT may not use (6 atoms): 8 s on 4 vCPUs (AMD EPYC).", "r²SCAN single point, 8 runs (6 atoms): from 15 s (400 k-points, light settings) to 2.1 min (405 k-points, spin-polarised, light settings) on 4 vCPUs (Intel Xeon), summing to 6.2 min.", "r²SCAN single point, 11 runs (spin-polarised): from 12 s (12 atoms, 196 k-points, light settings) to 77 s (12 atoms, 200 k-points, light settings) on 16 vCPUs, summing to 6.4 min.", "r²SCAN relaxation, 4 runs (6 atoms, 360 k-points): from 15 s (6 steps) to 59 s (spin-polarised, 5 steps) on 16 vCPUs (Intel Xeon), summing to 2.2 min.", "r²SCAN single point with band energies (6 atoms, 768 k-points, bands at 530 k-points, spin-polarised): 63 s on 16 vCPUs (Intel Xeon).", "r²SCAN single point with density of states (6 atoms, 162 k-points, 1,296-point k-mesh for the density of states, spin-polarised): 22 s on 16 vCPUs (Intel Xeon).", "r²SCAN+SOC single point with density of states (6 atoms, 162 k-points, 1,296-point k-mesh for the density of states): 3.3 min on 16 vCPUs (Intel Xeon).", "Together these used 4.0 vCPU-hours."]}}